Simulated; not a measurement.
{"formula": "Pb2TeS", "space_group": "R-3m", "property": "electric field gradients and quadrupole couplings", "method": {"name": "r²SCAN+rVV10", "program": "dft", "known_error": "In our tests on 74 crystals, 83 quadrupole couplings of various elements lay typically 10% from the measured ones, and within 25% four times in five, though small ones can be far off."}, "notes": ["The gradients are for atoms at rest. Vzz is the tensor's principal value of largest size. A coupling is the size of eQVzz/h, for the isotope's tabulated quadrupole moment Q (Stone, IAEA, INDC(NDS)-0833, 2021).", "Spin–orbit coupling is left out, which can move the gradients at and beside Pb and Te. In our tests it moved some heavy elements' by next to nothing, and Bi's in Bi₂Se₃ by over half.", "We haven't compared a gradient at Pb with measurement, so the known error doesn't cover it.", "The remaining notes are on the crystal's structure and ground state.", "The ground state's two gaps alone don't show whether spin–orbit coupling has inverted the bands.", "Without spin–orbit coupling, the gap in r²SCAN+rVV10 of a compound of Pb, Bi or Po can be far wider than the real one, as it is in PbTe and Bi₂Te₃.", "With spin–orbit coupling a gap in r²SCAN+rVV10 is usually too narrow, unless the bands are inverted, so it needn't be nearer the real one than the gap without."], "structure": {"cell": {"a": 4.396, "c": 21.479}, "sites": [["Pb", "6c", 0, 0, 0.2414], ["Te", "3a", 0, 0, 0], ["S", "3b", 0, 0, 0.5]], "relaxed_in": "r²SCAN+rVV10", "starting_structure": "a calculated one from the Materials Project"}, "values": {"sites": {"Pb": {"Vzz_1e21_V_per_m2": -0.57, "asymmetry": 0.0}, "Te": {"Vzz_1e21_V_per_m2": 7.28, "asymmetry": 0.0}, "S": {"Vzz_1e21_V_per_m2": -2.2, "asymmetry": 0.0, "Vzz_axis": "along c", "isotope": "33S", "quadrupole_coupling_size_MHz": 3.7, "highest_NQR_line_MHz": 1.85}}}, "ground_state": {"method": "r²SCAN+rVV10", "program": "dft", "energy_above_hull_meV_per_atom": 23, "magnetic_order": "none"}, "notes_on_the_results": {"notes": ["By Löwdin's projections, S's p orbital along the axis of Vzz holds 1.60 electrons, and the two across it 1.54 each on average. These counts move charge from anions to cations, so they compare only between sites with like neighbours, and to about 0.03 electron. In our tests an imbalance of under 0.2 electron followed the gradient poorly."]}, "run_times": {"this_property": ["r²SCAN+rVV10 single point with electric field gradients (4 atoms, 392 k-points): 13 s on 4 vCPUs (Intel Xeon).", "r²SCAN+rVV10 single point (4 atoms, 392 k-points): 15 s on 4 vCPUs (Intel Xeon).", "Together these used 1.9 vCPU-minutes."]}}